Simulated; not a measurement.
{"formula": "La4Bi2S9", "space_group": "Pnma", "property": "point defect", "of": {"defect": "La vacancy", "site": ["La", "4c", 0.3206, 0.25, 0.2674]}, "method": {"name": "r²SCAN+rVV10 supercell at one k-point, searched from several starting structures in PBEsol, corrected for its size, and set against HSE06's band edges", "program": "VASP 6.6.1, with our DFT code for the band edges and the permittivity, and pydefect 0.10.1 for the correction"}, "notes": ["Charges from +3 to −3 were calculated, in a supercell of 180 atoms whose images lie 12.1 Å apart. There, at one mean-value k-point, away from Γ, VASP relaxed 55 defect structures with PBEsol, and then, with r²SCAN+rVV10, the best at each charge that the defect held. A relaxation stops, often at its first step in the second functional, once it is predicted to gain under 4 meV more in the first or 8 meV in the second, and that gain is counted. One that runs out of steps may have up to 50 meV left. The size correction (after Kumagai and Oba) uses a static permittivity of 23 to 30 by axis. Of three sites it is on the one that is lowest at a charge of −3, by 0.14 and 0.52 eV in PBEsol. Its other charges were started only there, and on another site its levels may differ. Of the four sites that La has, only three were calculated.", "Only the nearest neighbours are listed, so longer bonds may be left out."], "caution": "Some of these results are doubtful; see the notes after them.", "structure": {"cell": {"a": 28.467, "b": 4.025, "c": 12.907}, "sites": [["La", "4c", 0.0509, 0.25, 0.2444], ["La", "4c", 0.1866, 0.25, 0.1124], ["La", "4c", 0.3075, 0.25, 0.9319], ["La", "4c", 0.3206, 0.25, 0.2674], ["Bi", "4c", 0.0606, 0.25, 0.5742], ["Bi", "4c", 0.4344, 0.25, 0.4445], ["S", "4c", 0.1341, 0.25, 0.9013], ["S", "4c", 0.1453, 0.25, 0.322], ["S", "4c", 0.1574, 0.25, 0.598], ["S", "4c", 0.2558, 0.25, 0.7358], ["S", "4c", 0.2687, 0.25, 0.469], ["S", "4c", 0.3881, 0.25, 0.6286], ["S", "4c", 0.4396, 0.25, 0.2115], ["S", "4c", 0.4602, 0.25, 0.9049], ["S", "4c", 0.4987, 0.25, 0.6119]], "relaxed_in": "r²SCAN+rVV10", "starting_structure": "a calculated one from the Materials Project"}, "values": {"host_band_gap_eV": 1.71, "stable_charges": [3, 1, -1, -3], "further_charges_may_be_stable": true, "transition_levels": [{"charges": "+3/+1", "above_valence_band_eV": 0.41, "below_conduction_band_eV": 1.29}, {"charges": "+1/-1", "above_valence_band_eV": null, "below_conduction_band_eV": null}, {"charges": "-1/-3", "above_valence_band_eV": 0.72, "below_conduction_band_eV": 0.98}], "formation_energy_with_fermi_level_at_valence_band_top_eV": {"+3": 1.12, "+1": 1.94, "-1": 3.25, "-3": 4.69}, "formation_energy_with_fermi_level_in_mid_gap_eV": 2.13, "growth_for_these_energies": {"favours_the_defect": "most", "chemical_potentials_from_elements_at_0_K_eV": {"La": -5.72}, "in_equilibrium_with": ["the phases into which the crystal would decompose, in its place", "solid La₂S₃ from the Materials Project", "solid LaS₂ from the Materials Project"]}, "opposite_growth": {"chemical_potentials_from_elements_at_0_K_eV": {"La": -5.16}, "in_equilibrium_with": ["the phases into which the crystal would decompose, in its place", "elemental Bi", "solid La₂S₃ from the Materials Project", "solid LaBiS₃ (structure by analogy)"], "adds_to_formation_energy_eV": 0.56}}, "ground_state": {"method": "r²SCAN+rVV10", "program": "our DFT code", "energy_above_hull_meV_per_atom": 13, "magnetic_order": "none"}, "notes_on_the_results": {"notes": ["Aligned by the mean electrostatic potential, HSE06's valence-band top lies 0.32 eV below r²SCAN+rVV10's, and its conduction-band bottom 0.12 eV above r²SCAN+rVV10's, whose gap is 1.27 eV with the supercell's settings. These values leave out spin–orbit coupling, which narrows the ground state's gap by 0.03 eV. Unless it is said below, a deep level stays put while those edges move, so its depth changes by that edge's shift.", "The level (+3/+1) takes more than one electron at once (negative U), and there the charge +2 lies 0.21 eV higher. The level (−1/−3) takes more than one electron at once (negative U), and there the charge −2 lies 0.12 eV higher with its hole self-trapped (and its self-interaction taken out). It isn't clear whether one of its orbitals shifts with a band edge from r²SCAN to HSE06, which leaves its donor level and its acceptor level unsettled.", "At a charge of −3, its 8 nearest S (at first 2.95 to 3.46 Å away) move about 0.15 Å outwards. At a charge of −1, its 8 nearest S (at first 2.95 to 3.46 Å away) move by up to 0.2 Å outwards and 0.2 Å inwards, and two S have formed a bond of 2.12 Å. At a charge of +1, its 8 nearest S (at first 2.95 to 3.46 Å away) move by up to 0.1 Å outwards and 0.2 Å inwards, and 4 atoms have between them formed 2 S–S bonds of 2.12 Å. At a charge of +3, one S atom nearby moves 1.0 Å towards the site, and then has 1 S at 2.09 Å, while 4 other S atoms move 0.5 to 0.8 Å, and 6 atoms have between them formed 3 S–S bonds of 2.09 to 2.11 Å.", "These energies put the crystal 13 meV per atom above its competing phases of other formulas, which is within the functional's error, so it is taken as level with them, which narrows the chemical potentials' range or fixes them.", "At a charge of 0 the defect can capture a hole from the valence-band top, which frees 0.93 eV. Its luminescence isn't settled, since its level (+1/0) turns on whether one of its orbitals moves with a band edge, which is in doubt, so these numbers are only for information. The atoms then move, by 9.8 amu^½ Å in mass-weighted distance, and give 0.86 eV to phonons, so the emission peaks at 0.07 eV. By the forces that set off that motion, the phonons' mean energy is 5 meV, and so the Huang–Rhys factor is 170. That makes the band 0.16 eV wide at half its height in the cold, and 0.50 eV at 300 K. The two states' parabolas cross 0.00 eV up, which is the classical barrier to capture without light. Any error in HSE06's gap passes into these energies. This capture is at the level (+1/0), 0.93 eV above the valence-band top and 0.78 eV below the conduction-band bottom. That isn't among the levels above, since the state at a charge of 0 misses being stable by 0.28 eV where it comes nearest. In that state, with one unpaired electron and 61% of the atoms' spin on two S, its 8 nearest S (at first 2.95 to 3.46 Å away) move by up to 0.2 Å outwards and 0.2 Å inwards, and two S have formed a bond of 2.11 Å.", "At a charge of −1 or above, the vacancy's holes can bond the anions around it in many ways. So further starting structures brought those anions together, or moved one towards the empty site. The most promising new structures, if any, were also relaxed in r²SCAN+rVV10, and count where it finds them clearly lower. A still lower one isn't ruled out. Much of the conduction-band bottom lies on La, whose 4f levels r²SCAN+rVV10 misplaces, so the defect's levels are less sure than usual.", "These numbers aren't settled, and are only for information. With the Fermi level at the valence-band top, the formation energy came out at 1.74 eV at a charge of +2 and 2.87 eV at 0. Counted from the valence-band top, the runs put the level (+1/−1) at 0.65 eV.", "With the Fermi level at the valence-band top, the formation energy is 4.09 eV at a charge of −2. By these runs that charge is never stable.", "With the Fermi level less than 0.14 eV below the conduction-band bottom its energy is below zero, so it would form until it had pushed the Fermi level back.", "The remaining notes are on the crystal's structure and ground state.", "Spin–orbit coupling narrows the gap in r²SCAN+rVV10 little, if at all. In our tests on such compounds of Pb, Bi or Po, that gap was typically 20 to 30% narrower than HSE06's, which may itself be too wide."], "on_the_method": {"known_error": "This sort of defect wasn't checked systematically, but donors' levels deeper than 0.1 eV were 0.4 eV from measured ones on average, and anion vacancies' 0.6 eV; formation energies were 0.5 eV off for Schottky and Frenkel pairs, nearly all in halides, and a like calculation of neutral oxygen vacancies was 0.8 eV off."}}, "run_times": {"this_property": ["Our DFT code, r²SCAN single point, 2 runs (60 atoms): 23 s (10 k-points) and 47 s (28 k-points) on 16 vCPUs (AMD EPYC).", "Our DFT code, r²SCAN single point with band energies, 2 runs (60 atoms, 10 k-points): 35 s (bands at 9 k-points) and 99 s (bands at 40 k-points) on 16 vCPUs (AMD EPYC).", "Our DFT code, HSE06 single point (60 atoms, 6 k-points): 12 min on 32 vCPUs (AMD EPYC).", "Our DFT code, r²SCAN single point with band energies (60 atoms, 21 k-points, bands at 4 k-points): 21 s on 16 vCPUs (AMD EPYC).", "Our DFT code, r²SCAN DFPT Γ-point phonons, permittivity and Born charges with their ground state (60 atoms, 16 k-points, further k-points of its own for the field's response): 15 min on 16 vCPUs (AMD EPYC).", "pydefect, finite-size charge corrections, 70 runs: 2 to 11 s each on 4 vCPUs, summing to 4.4 min.", "Its runs, timed or not, include those on the perfect crystal, and any on an element, but not those behind its hull of competing phases."]}}